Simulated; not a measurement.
{"series": "desorption of a radical, as the crystal changes (reaction: H* → H(g); face: (001)-2×4 with mixed dimers; cover of the other sites: none; other atom's group: nothing)", "what_changes": "the crystal", "about": "These values are gathered from the members' own records, and the series may have further members that aren't given here. A pair of members is compared in the methods that have both. The methods disagree on it if two put it in opposite orders, each by more than any stated margin, and it's otherwise too close to tell if one is within that margin. Signs are counted likewise. A percentage is null where the mean size is within the margin. Agreement between methods doesn't show that they're right.", "quantities": [{"quantity": "the desorption energy, in eV", "methods_and_checks": ["Plane-wave PAW DFT on slabs in the DFT code, with no zero-point terms. A learned potential proposed the structures, r²SCAN+rVV10 converged them, and any other method is a single point on those. Too few measurements were found to check this sort of step. Against the measured barrier to methyl's desorption from GaAs(001), whose face and coverage needn't be ours, r²SCAN+rVV10 was 0.37 eV too low (19% of its size). On the same structures the error was 0.26 eV (13%) in HSE06-D3(BJ), 0.36 eV (18%) in rev-vdW-DF2, 0.74 eV (38%) in RPBE. RPBE has no dispersion term, so can put a state that dispersion binds, as it does a large adsorbed molecule, far too high. The methods' agreement is therefore also counted without it."], "members": [{"member": "GaP, at a surface Ga atom", "r²SCAN+rVV10": 1.74, "HSE06-D3(BJ)": 1.58, "rev-vdW-DF2": 1.75, "RPBE": 1.54}, {"member": "InP, at a surface In atom", "note": "The program warned of one of its states in rev-vdW-DF2 and RPBE.", "r²SCAN+rVV10": 1.53, "HSE06-D3(BJ)": 1.37, "rev-vdW-DF2": 1.67, "RPBE": 1.55}], "agreement": {"margin": 0.03, "all methods but RPBE": {"on_each_member's_sign": {"agree": 2, "disagree": 0}, "on_each_pair's_order": {"agree": 1, "disagree": 0}}, "all methods": {"on_each_member's_sign": {"agree": 2, "disagree": 0}, "on_each_pair's_order": {"agree": 0, "disagree": 0, "too_close_to_tell": 1}}, "HSE06-D3(BJ) against r²SCAN+rVV10": {"on_each_member's_sign": {"agree": 2, "disagree": 0}, "on_each_pair's_order": {"agree": 1, "disagree": 0}, "mean_difference": -0.16, "mean_absolute_difference_as_percent_of_the_mean_size": 9.8, "mean_absolute_difference_in_changes_between_members_as_percent_of_their_mean_size": 0.0}, "rev-vdW-DF2 against r²SCAN+rVV10": {"on_each_member's_sign": {"agree": 2, "disagree": 0}, "on_each_pair's_order": {"agree": 1, "disagree": 0}, "mean_difference": 0.075, "mean_absolute_difference_as_percent_of_the_mean_size": 4.6, "mean_absolute_difference_in_changes_between_members_as_percent_of_their_mean_size": 61.9}, "RPBE against r²SCAN+rVV10": {"on_each_member's_sign": {"agree": 2, "disagree": 0}, "on_each_pair's_order": {"agree": 0, "disagree": 0, "too_close_to_tell": 1}, "mean_difference": -0.09, "mean_absolute_difference_as_percent_of_the_mean_size": 6.7, "mean_absolute_difference_in_changes_between_members_as_percent_of_their_mean_size": 104.8}}}]}